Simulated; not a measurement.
{"formula": "Hg4InBr", "space_group": "P-1", "property": "Bader charges", "method": {"name": "r²SCAN, with Bader's analysis of the density", "program": "our DFT code", "known_error": "In our tests on over 100 crystals, our DFT code's and VASP's mean charges of an element differed by 0.01 e in the median, and by about 0.3 e at most, in perchlorates, where our DFT code's match a calculation with all the electrons."}, "notes": ["A Bader charge is not an oxidation state: in a salt it's usually smaller, and in an alloy it also counts how the atoms share the space.", "Our own script averages the atoms' charges, and gives any maximum of the density on a bond between two like atoms of a non-metal or metalloid to those atoms.", "Electrons between the atoms, as in an electride, count as an atom's unless the density has a maximum there.", "The values leave out spin–orbit coupling.", "The remaining notes are on the crystal's structure and ground state.", "The crystal's structure is within 0.1 Å of space group C2/m."], "caution": "The crystal's structure or ground state is in some doubt; see the notes after the results.", "values": {"mean_charges_e": {"Hg": -0.02, "In": 0.68, "Br": -0.62}, "mean_basin_volumes_Å3": {"Hg": 29.9, "In": 25.4, "Br": 33.7}}, "structure": {"cell": {"a": 6.948, "b": 6.123, "c": 5.775, "alpha": 128.4, "beta": 98.36, "gamma": 100.26}, "sites": [["Hg", "2i", 0.3428, 0.388, 0.6255], ["Hg", "2i", 0.3409, 0.9526, 0.7173], ["In", "1a", 0, 0, 0], ["Br", "1c", 0, 0.5, 0]], "relaxed_in": "r²SCAN", "starting_structure": "a calculated one from the Alexandria database"}, "ground_state": {"method": "r²SCAN", "program": "our DFT code", "energy_above_hull_meV_per_atom": 49, "magnetic_order": "none"}, "notes_on_the_results": {"notes": ["The remaining notes are on the crystal's structure and ground state.", "The crystal's relaxation moved far from the starting structure."]}, "run_times": {"this_property": ["Our DFT code, r²SCAN single point with Bader charges (6 atoms, 560 k-points): 25 s on 16 vCPUs (Intel Xeon)."]}}